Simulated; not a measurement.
{"formula": "Ru5Al6", "space_group": "Immm", "property": "orbital make-up of the electronic states", "method": {"name": "r²SCAN, with Löwdin's projections of the states", "program": "our DFT code", "known_error": "In our tests on 61 crystals, our DFT code and VASP agreed within 0.05 eV on a centre and 1 point on a share nine times in ten, but another choice of orbitals often changes a share by 10 to 60% of itself, and typically moves a centre by 0.1 eV, or by 0.3 for an early metal's d and 0.7 for a metal's p."}, "notes": ["Our DFT code projects the states on free atoms' orbitals, made orthogonal by Löwdin's method, and our own script averages over energy, so counts and shares are approximate.", "A shell's centre is the mean energy of the middle 80% of its filled states, over all its element's atoms, and its marks are the means around their 10% and 90% points. Its count includes its share of the bonds, so a formally empty shell has one too.", "Energies are from the Fermi level, and states are counted down to −12 eV, or −17 for Al 3p. A shell may have gaps between its marks, so its centre is a mean and needn't be a level. Weight in a distant band can pull a mark far out, and the centre too.", "Densities of states are of both spins, and are converged to about 5%, except beside narrow peaks and in dips. Those at the Fermi level are averaged over about 0.1 eV, so beside a steep edge they take in its tail.", "The rest of the states lies in shells that aren't named, such as most elements' outer s, or in no orbital, as between the atoms. Most metals' empty p shells aren't projected on, so their neighbours' counts and shares take in part of that weight."], "structure": {"cell": {"a": 4.177, "b": 6.014, "c": 12.475}, "sites": [["Ru", "2a", 0, 0, 0], ["Ru", "4i", 0, 0, 0.3388], ["Ru", "4j", 0.5, 0, 0.1669], ["Al", "4h", 0, 0.2546, 0.5], ["Al", "8l", 0, 0.2482, 0.1668]], "relaxed_in": "r²SCAN", "starting_structure": "a calculated one from the Alexandria database"}, "values": {"filled_shells": {"Ru 4d": {"electrons_per_atom": 7.7, "centre_eV": -2.06, "lower_mark_eV": -4.7, "upper_mark_eV": -0.4}, "Al 3p": {"electrons_per_atom": 1.9, "centre_eV": -3.52, "lower_mark_eV": -6.9, "upper_mark_eV": -0.9}}, "states_at_the_fermi_level_per_eV_per_atom": 0.62, "mean_states_per_eV_per_atom_in_ranges_from_the_fermi_level": {"−1.5 to 0 eV": 1.18, "−0.3 to 0 eV": 0.89, "0 to 0.3 eV": 0.45, "0 to 1.5 eV": 0.28}, "shares_at_the_fermi_level_percent": {"Ru 4d": 79, "Al 3p": 16, "the rest": 6}, "states_at_the_fermi_level_per_eV_per_atom_of_its_element": {"Ru 4d": 1.08, "Al 3p": 0.18}}, "ground_state": {"method": "r²SCAN", "program": "our DFT code", "energy_above_hull_meV_per_atom": 108, "magnetic_order": "none"}, "notes_on_the_results": {"notes": ["Within 1.5 eV of the Fermi level the density of states, per eV and atom and averaged over about 0.1 eV, is highest (1.54) at −1.10 eV. It stays above half of that from −1.73 to −0.12 eV, which reaches beyond those 1.5 eV. Within 1.5 eV of the Fermi level it is lowest (0.16) at +0.75 eV."]}, "run_times": {"this_property": ["Our DFT code, r²SCAN single point with density of states (11 atoms, 9×9×9 k-mesh, 17×17×17 k-mesh for the density of states): 27 s on 16 vCPUs (AMD EPYC)."]}}